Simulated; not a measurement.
{"formula": "In2O3", "crystal": "In2O3", "space_group": "Ia-3", "property": "how much a point defect lowers the lattice thermal conductivity", "of": {"defect": "Na on In's site", "site": "24d (0.2838, 0, 0.25)", "charge": -2, "unpaired_electrons": 0, "guest's_distance_from_that_site_in_r²SCAN_Å": 0.01, "masses_amu": {"Na": 23.0, "In": 114.8}, "1e20_per_cm3_as_percent_of_the_atoms": 0.13}, "series": ["Defects on In's site in In2O3, at a charge of −2, as scatterers of heat", "Na on In's site in In2O3, at each charge, as a scatterer of heat", "Na on In's site in different crystals, at a charge of −2, as a scatterer of heat"], "method": {"programs": "VASP 6.6.1 for the forces, phono3py 4.13 for three-phonon scattering and the Boltzmann equation, FourPhonon 1.3 for four-phonon scattering, and our own scripts for the sum over the three lowest branches, isotope scattering (by Tamura's formula), relaxations, force constants and T-matrix", "steps": ["The defect's spin and starting structure were taken from a separate search of ours in VASP, among several structures. By that search's energies in r²SCAN, set against HSE06's band edges, this is its stable charge for Fermi levels from 1.52 to 2.61 eV above the valence-band top, in a gap of 2.61 eV.", "It was relaxed in r²SCAN in supercells of 80 and 160 sites, and from r²SCAN's structure in HSE06 and in PBEsol in 80, each at that method's own lattice constants, in a uniform background charge. Its distances and stretching constants are given for the large supercell in r²SCAN, and for the small one in the other two.", "In each of those, force constants were calculated for the guest and its first neighbours, and for any far-moved or spin-bearing atoms and their neighbours, by moves of ±0.02 Å, with symmetry used for equivalent atoms. In r²SCAN's small supercell that was done for the nearest 13 atoms, out to about the second neighbours, and every method takes the outer ones' part from there. HSE06 and PBEsol take the change from the small supercell to the large one from r²SCAN. Further out, to about 9 Å, the change in the force constants comes from the defect's strain and the pure crystal's third-order constants.", "Each phonon's rate of scattering is the T-matrix's, which holds to all orders for one defect in an endless crystal (after Mingo and others, 2010). It's averaged over the defect's orientations, multiplied by the concentration, and added to the phonon's other rates. A rate that is given for a frequency is a weighted mean over the phonons within about 12% of it, each scaled to it as the fourth power (or within about 20% and as the square, for the pure crystal's). So near a sharp resonance it can be far from the rate at that very frequency. Mass and bonds interfere, so their separate parts don't add up to the whole. A resonance here is a frequency at which one scattering channel's phase shift rises through an odd multiple of π/2, where that channel scatters as strongly as it can. It may be sharp or very broad, and is counted only if the shift goes on by at least 0.1π before it falls back. The shifts are found with the crystal's spectrum smoothed over about 0.2% of its highest frequency, so a resonance that needs a sharper feature of that spectrum, such as a flat band's edge, isn't counted. In 200 tests on coarser grids of frequencies and wavevectors, 96% gave the same result within 3%. In the others the lowest resonance moved by up to 60%, or was found on only one grid.", "The pure crystal was relaxed in each method, at 0 K and with no thermal expansion. HSE06's was relaxed in r²SCAN with the hybrid's change in the forces and stress added, as found in a supercell of 80 atoms.", "Its harmonic force constants come from moving each atom by ±0.02 Å, in r²SCAN in a supercell of 160 atoms. HSE06's and PBEsol's are those, plus the method's own difference from r²SCAN in 80 atoms. Each supercell has one k-point, away from Γ, and a cutoff of 420 eV. The dipoles' long-range part has VASP's Born charges in PBEsol, and the electronic permittivity in r²SCAN from our DFT code. It's multiplied by 1.06 in HSE06 and 0.88 in PBEsol, as fitted to their distant force constants.", "Its third- and fourth-order constants were fitted to the forces in small, randomly shaken supercells, in r²SCAN and in PBEsol. HSE06 has no fit of its own. It takes r²SCAN's, with the third order multiplied by 1.03, the ratio of the two methods' cubic forces in one shaken supercell.", "The conductivity is the lattice's alone, with three-phonon, four-phonon and natural isotope scattering, and is a mean over directions unless one is named. Relaxation times were summed over a mesh of 343 wavevectors, except in the three lowest branches, which our own script summed over 6,000 distinct ones that crowd towards Γ. There the three- and four-phonon rates are interpolated, with the three-phonon ones near Γ calculated on meshes two and four times as fine. For longer waves than were calculated, both are taken to fall as the square of the frequency. What the full solution of the Boltzmann equation adds to the relaxation times' result was taken from a mesh of 125 wavevectors, and the tunnelling between branches was added."], "known_error": "This method missed our pass mark against measurements at 300 K. For 11 impurities that give few free carriers, r²SCAN's added thermal resistivity is typically off by a factor of 1.6, either way, where the mark was 1.5. The worst three are off by 2.5 to 3, and the conductivity itself typically by 22%. Of 21 pairs of their samples that differ clearly, 15 are in the right order. A twelfth impurity gave no result. No oxide is in that check. It's much worse for dopants that give free carriers. For five in Si, 3C-SiC and GaN, the measured added resistivity is typically four times r²SCAN's, and can be far more, probably because the carriers' own scattering is left out. So these values aren't those of a crystal with that many free carriers. The change in the force constants is cut off beyond the nearest atoms, in every method alike. Against r²SCAN's own forces for a frozen sound wave, on ten dopants, that put the bonds' part of the scattering off by about 10% in the middle of the acoustic band, and by a typical factor of 1.5 (2.7 at worst) at the lowest frequencies tested, either way. Against published calculations of 12 defects, r²SCAN's added resistivity is within 40% for nine. For three shallow dopants it's about two to four times smaller than theirs, which we haven't explained."}, "results": {"r²SCAN": {"mean_conductivity_at_300_K_without_free_carriers_W_per_m_K": {"pure": 12.9, "1e17 per cm³": 12.9, "1e18 per cm³": 12.9, "1e19 per cm³": 12.7, "1e20 per cm³": 11.7, "1e21 per cm³": 7.88}, "defects_per_cm3_that_lower_it_by": {"a tenth": 1.1e+20, "half": "over 1e21"}, "with_1e20_defects_per_cm3": {"fall_at_300_K_percent": 9.0, "added_thermal_resistivity_at_300_K_m_K_per_kW": 7.6, "conductivity_at_300_K_with_part_of_the_scattering_W_per_m_K": {"the change of mass alone": 12.3, "the change of the bonds alone": 11.2}, "other_conductivities_W_per_m_K": {"at 200 K": {"pure": 22.4, "with_defects": 19.1}, "at 400 K": {"pure": 9.29, "with_defects": 8.7}, "at 600 K": {"pure": 6.12, "with_defects": 5.89}, "with boundaries that limit free paths to 20 nm, at 300 K": {"pure": 3.85, "with_defects": 3.55}, "with boundaries that limit free paths to 100 nm, at 300 K": {"pure": 6.41, "with_defects": 5.8}, "with boundaries that limit free paths to 1000 nm, at 300 K": {"pure": 10.1, "with_defects": 9.15}}, "below_which_half_of_the_heat_is_carried_by_relaxation_times_at_300_K": {"frequency_THz": {"pure": 1.6}, "free_path_nm": {"pure": 140}}, "mean_scattering_rates_of_phonons_at_300_K_per_ns": {"0.5 THz": {"by_the_defects": 0.026, "by_their_mass_alone": 0.0098, "by_their_bonds_alone": 0.017, "in_the_pure_crystal": 4.0}, "1 THz": {"by_the_defects": 0.38, "by_their_mass_alone": 0.15, "by_their_bonds_alone": 0.29, "in_the_pure_crystal": 14}, "1.5 THz": {"by_the_defects": 1.8, "by_their_mass_alone": 0.69, "by_their_bonds_alone": 1.8, "in_the_pure_crystal": 30}, "2 THz": {"by_the_defects": 5.5, "by_their_mass_alone": 2.0, "by_their_bonds_alone": 11, "in_the_pure_crystal": 52}, "3 THz": {"by_the_defects": 25, "by_their_mass_alone": 9.5, "by_their_bonds_alone": 65, "in_the_pure_crystal": 110}, "4 THz": {"by_the_defects": 60, "by_their_mass_alone": 33, "by_their_bonds_alone": 78, "in_the_pure_crystal": 190}}}, "lowest_resonance": {"frequency_THz": 4.8}, "the_guest's_neighbours": [{"to": "2 O", "distance_Å": 2.25, "stretching_constant_eV_per_Å2": 2.3}, {"to": "2 O", "distance_Å": 2.37, "stretching_constant_eV_per_Å2": 0.8}, {"to": "2 O", "distance_Å": 2.4, "stretching_constant_eV_per_Å2": 0.5}], "In's_neighbours_in_the_pure_crystal": [{"to": "2 O", "distance_Å": 2.14, "stretching_constant_eV_per_Å2": 6.1}, {"to": "2 O", "distance_Å": 2.21, "stretching_constant_eV_per_Å2": 3.6}, {"to": "2 O", "distance_Å": 2.23, "stretching_constant_eV_per_Å2": 3.3}], "principal_stiffnesses_against_moving_that_atom_alone_eV_per_Å2": {"Na": [3.7, 5.5, 6.3], "In in the pure crystal": [12.9, 16.6, 19.3]}}, "HSE06": {"mean_conductivity_at_300_K_without_free_carriers_W_per_m_K": {"pure": 12.3, "1e17 per cm³": 12.3, "1e18 per cm³": 12.3, "1e19 per cm³": 12.2, "1e20 per cm³": 11.3, "1e21 per cm³": 7.77}, "defects_per_cm3_that_lower_it_by": {"a tenth": 1.3e+20, "half": "over 1e21"}, "with_1e20_defects_per_cm3": {"fall_at_300_K_percent": 8.1, "added_thermal_resistivity_at_300_K_m_K_per_kW": 7.1, "conductivity_at_300_K_with_part_of_the_scattering_W_per_m_K": {"the change of mass alone": 11.8, "the change of the bonds alone": 10.7}, "other_conductivities_W_per_m_K": {"at 200 K": {"pure": 21.1, "with_defects": 18.3}, "at 400 K": {"pure": 8.93, "with_defects": 8.42}, "at 600 K": {"pure": 5.99, "with_defects": 5.78}, "with boundaries that limit free paths to 20 nm, at 300 K": {"pure": 3.85, "with_defects": 3.57}, "with boundaries that limit free paths to 100 nm, at 300 K": {"pure": 6.29, "with_defects": 5.75}, "with boundaries that limit free paths to 1000 nm, at 300 K": {"pure": 9.77, "with_defects": 8.91}}, "below_which_half_of_the_heat_is_carried_by_relaxation_times_at_300_K": {"frequency_THz": {"pure": 1.6}, "free_path_nm": {"pure": 130}}, "mean_scattering_rates_of_phonons_at_300_K_per_ns": {"0.5 THz": {"by_the_defects": 0.026, "by_their_mass_alone": 0.0091, "by_their_bonds_alone": 0.017, "in_the_pure_crystal": 4.2}, "1 THz": {"by_the_defects": 0.36, "by_their_mass_alone": 0.14, "by_their_bonds_alone": 0.29, "in_the_pure_crystal": 14}, "1.5 THz": {"by_the_defects": 1.7, "by_their_mass_alone": 0.64, "by_their_bonds_alone": 1.8, "in_the_pure_crystal": 32}, "2 THz": {"by_the_defects": 5.0, "by_their_mass_alone": 1.9, "by_their_bonds_alone": 13, "in_the_pure_crystal": 55}, "3 THz": {"by_the_defects": 24, "by_their_mass_alone": 9.3, "by_their_bonds_alone": 67, "in_the_pure_crystal": 120}, "4 THz": {"by_the_defects": 60, "by_their_mass_alone": 32, "by_their_bonds_alone": 78, "in_the_pure_crystal": 210}}}, "lowest_resonance": {"frequency_THz": 4.8}, "the_guest's_neighbours": [{"to": "2 O", "distance_Å": 2.25, "stretching_constant_eV_per_Å2": 2.1}, {"to": "2 O", "distance_Å": 2.38, "stretching_constant_eV_per_Å2": 0.8}, {"to": "2 O", "distance_Å": 2.4, "stretching_constant_eV_per_Å2": 0.6}], "In's_neighbours_in_the_pure_crystal": [{"to": "2 O", "distance_Å": 2.13, "stretching_constant_eV_per_Å2": 5.9}, {"to": "2 O", "distance_Å": 2.21, "stretching_constant_eV_per_Å2": 3.4}, {"to": "2 O", "distance_Å": 2.22, "stretching_constant_eV_per_Å2": 3.3}], "principal_stiffnesses_against_moving_that_atom_alone_eV_per_Å2": {"Na": [3.5, 5.3, 6.2], "In in the pure crystal": [12.9, 16.7, 19.6]}}, "PBEsol": {"mean_conductivity_at_300_K_without_free_carriers_W_per_m_K": {"pure": 12.2, "1e17 per cm³": 12.2, "1e18 per cm³": 12.2, "1e19 per cm³": 12.1, "1e20 per cm³": 11.1, "1e21 per cm³": 7.44}, "defects_per_cm3_that_lower_it_by": {"a tenth": 1.1e+20, "half": "over 1e21"}, "with_1e20_defects_per_cm3": {"fall_at_300_K_percent": 9.0, "added_thermal_resistivity_at_300_K_m_K_per_kW": 8.2, "conductivity_at_300_K_with_part_of_the_scattering_W_per_m_K": {"the change of mass alone": 11.7, "the change of the bonds alone": 10.6}, "other_conductivities_W_per_m_K": {"at 200 K": {"pure": 21.1, "with_defects": 18.0}, "at 400 K": {"pure": 8.81, "with_defects": 8.24}, "at 600 K": {"pure": 5.85, "with_defects": 5.62}, "with boundaries that limit free paths to 20 nm, at 300 K": {"pure": 3.67, "with_defects": 3.38}, "with boundaries that limit free paths to 100 nm, at 300 K": {"pure": 6.1, "with_defects": 5.51}, "with boundaries that limit free paths to 1000 nm, at 300 K": {"pure": 9.62, "with_defects": 8.66}}, "below_which_half_of_the_heat_is_carried_by_relaxation_times_at_300_K": {"frequency_THz": {"pure": 1.5}, "free_path_nm": {"pure": 130}}, "mean_scattering_rates_of_phonons_at_300_K_per_ns": {"0.5 THz": {"by_the_defects": 0.03, "by_their_mass_alone": 0.011, "by_their_bonds_alone": 0.021, "in_the_pure_crystal": 4.2}, "1 THz": {"by_the_defects": 0.43, "by_their_mass_alone": 0.16, "by_their_bonds_alone": 0.35, "in_the_pure_crystal": 14}, "1.5 THz": {"by_the_defects": 2.0, "by_their_mass_alone": 0.74, "by_their_bonds_alone": 2.2, "in_the_pure_crystal": 31}, "2 THz": {"by_the_defects": 6.2, "by_their_mass_alone": 2.2, "by_their_bonds_alone": 18, "in_the_pure_crystal": 56}, "3 THz": {"by_the_defects": 27, "by_their_mass_alone": 9.7, "by_their_bonds_alone": 66, "in_the_pure_crystal": 120}, "4 THz": {"by_the_defects": 59, "by_their_mass_alone": 32, "by_their_bonds_alone": 74, "in_the_pure_crystal": 190}}}, "lowest_resonance": {"frequency_THz": 4.6}, "the_guest's_neighbours": [{"to": "2 O", "distance_Å": 2.24, "stretching_constant_eV_per_Å2": 2.2}, {"to": "2 O", "distance_Å": 2.36, "stretching_constant_eV_per_Å2": 1.0}, {"to": "2 O", "distance_Å": 2.4, "stretching_constant_eV_per_Å2": 0.7}], "In's_neighbours_in_the_pure_crystal": [{"to": "2 O", "distance_Å": 2.14, "stretching_constant_eV_per_Å2": 5.8}, {"to": "2 O", "distance_Å": 2.21, "stretching_constant_eV_per_Å2": 3.5}, {"to": "2 O", "distance_Å": 2.23, "stretching_constant_eV_per_Å2": 3.3}], "principal_stiffnesses_against_moving_that_atom_alone_eV_per_Å2": {"Na": [3.5, 5.2, 6.0], "In in the pure crystal": [12.3, 15.7, 18.3]}}}, "agreement": "At 300 K, 1e20 of these defects per cm³ lower the mean conductivity by 9% in r²SCAN, 8.1% in HSE06 and 9% in PBEsol. So the methods agree closely on the added resistivity, whose largest value is 1.14 times the smallest. Beside that of the In that it replaces, the guest's mean stiffness is 68% lower in r²SCAN, 70% lower in HSE06 and 68% lower in PBEsol. In every method the change of the bonds alone scatters more than that of mass. The lowest resonance is at 4.8 THz in r²SCAN, 4.8 THz in HSE06 and 4.6 THz in PBEsol.", "structure": {"host": {"cell_in_Å": {"r²SCAN": {"a": 10.176}, "HSE06": {"a": 10.151}, "PBEsol": {"a": 10.17}}, "sites_in_r²SCAN": [["In", "8a", 0.0, 0.0, 0.0], ["In", "24d", 0.2838, 0.0, 0.25], ["O", "48e", 0.0954, 0.1402, 0.6321]], "starting_structure": "a measured one from the Crystallography Open Database"}, "the_guest's_place_in_r²SCAN_as_fractions_of_the_cell": [0.283, 0.0, 0.25], "nearby_atoms_in_r²SCAN_in_Å_from_the_guest_with_x_along_a_and_y_in_the_plane_of_a_and_b": [["Na", 0.0, 0.0, 0.0], ["O", -1.61, -1.03, -1.18], ["O", -1.61, 1.03, 1.18], ["O", 0.88, 1.43, -1.67], ["O", 0.88, -1.43, 1.68], ["O", 1.32, -1.54, -1.3], ["O", 1.32, 1.54, 1.3], ["In", 2.19, -0.01, -2.51], ["In", -0.33, 2.17, 2.5], ["In", 2.19, 0.01, 2.51], ["In", -0.33, -2.17, -2.5], ["In", 2.18, 2.52, -0.34], ["In", 2.18, -2.52, 0.34]]}, "notes": {"on all the methods": ["These values are for this defect alone, spread at random, with no clusters or precipitates. The higher concentrations may be far more than the crystal can dissolve.", "A charged defect comes with free carriers or with other defects that balance its charge, and their own scattering is left out, as is any heat that carriers conduct. For a shallow dopant, the free carriers can scatter more than the dopant does.", "The charge's pull on the ions is included only within the supercell. In 16 tests in r²SCAN, carrying it on to 11 Å by Coulomb's law typically raised the added resistivity by about 10% (from −4 to +21%), so it's probably a little low here, unless other charges screen that pull. The rates at the lowest frequencies typically rose by half, and at most nearly threefold, while some others fell. In 56 more tests it moved the lowest resonance by over 10% in about a tenth, and at most by a factor of two.", "Spin–orbit coupling is left out.", "In r²SCAN, the added resistivity at 1e20 per cm³ changes by 3% without the finest mesh of wavevectors, by relaxation times, and by 20% if the second neighbours' own force constants come from the strain alone. So the change in the bonds reaches far, and some of it probably lies beyond the atoms that were moved.", "The pure crystal's own force constants and scattering rates were calculated once beforehand, in 3,267 core-hours, which the runs below leave out.", "VASP prints its BRMIX warning once in a charged cell's first, rough run, since that starts from neutral atoms' density. That one is harmless."]}, "run_times": ["r²SCAN relaxation in VASP (80 atoms): 1,054 s on 16 vCPUs (AMD EPYC).", "r²SCAN force constants in VASP, 3 runs (80 atoms): 645 to 3,139 s each on 16 vCPUs (AMD EPYC, Intel Xeon).", "the change in the force constants, and the supercell's stability, 4 runs: 2 s each on 4 vCPUs (AMD EPYC, Intel Xeon).", "r²SCAN relaxation in VASP, 2 runs (160 atoms): 633 to 7,536 s each on 32 vCPUs (AMD EPYC, Intel Xeon).", "r²SCAN force constants in VASP, 4 runs (160 atoms): 3,018 to 4,413 s each on 32 vCPUs (AMD EPYC, Intel Xeon).", "the T-matrix, and the Boltzmann equation in phono3py, 3 runs: 305 to 704 s each on 16 vCPUs (AMD EPYC).", "the scattering's phase shifts, for any resonances, 3 runs: 75 to 95 s each on 16 vCPUs (AMD EPYC).", "HSE06 relaxation in VASP (80 atoms): 946 s on 32 vCPUs (AMD EPYC).", "HSE06 force constants in VASP, 4 runs (80 atoms): 1,370 to 2,511 s each on 32 vCPUs (AMD EPYC, Intel Xeon).", "PBEsol relaxation in VASP (80 atoms): 241 s on 16 vCPUs (AMD EPYC).", "PBEsol force constants in VASP (80 atoms): 1,453 s on 16 vCPUs (Intel Xeon)."]}